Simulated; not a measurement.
{"formula": "La2PdPtSn4", "space_group": "Amm2", "property": "electric field gradients and quadrupole couplings", "method": {"name": "r²SCAN", "program": "our DFT code", "known_error": "These runs use's own PAW data, which differ from the ground state's."}, "notes": ["The gradients are for atoms at rest. Vzz is the tensor's principal value of largest size. A coupling is the size of eQVzz/h, for the isotope's tabulated quadrupole moment Q (Stone, IAEA, INDC(NDS)-0833, 2021). A site's number counts its element's sites in the structure's order.", "Spin–orbit coupling is left out, which can move the gradients at and beside Pt and Sn. In our tests it moved some heavy elements' by next to nothing, and Bi's in Bi₂Se₃ by over half.", "We haven't compared a gradient at Pt with measurement, so the known error doesn't cover it."], "caution": "Some of these results are doubtful; see the notes after them.", "structure": {"cell": {"a": 4.66, "b": 4.559, "c": 19.114}, "sites": [["La", "2a", 0, 0, 0], ["La", "2b", 0.5, 0, 0.2173], ["Pd", "2a", 0, 0, 0.7865], ["Pt", "2b", 0.5, 0, 0.4315], ["Sn", "2a", 0, 0, 0.3596], ["Sn", "2a", 0, 0, 0.6506], ["Sn", "2b", 0.5, 0, 0.5675], ["Sn", "2b", 0.5, 0, 0.8569]], "relaxed_in": "r²SCAN", "starting_structure": "a calculated one from the Open Quantum Materials Database"}, "values": {"sites": {"La1": {"Vzz_1e21_V_per_m2": 5.72, "asymmetry": 0.39, "isotope": "139La", "quadrupole_coupling_size_MHz": 28.5, "highest_NQR_line_MHz": 6.02}, "La2": {"Vzz_1e21_V_per_m2": 5.4, "asymmetry": 0.45, "isotope": "139La", "quadrupole_coupling_size_MHz": 26.9, "highest_NQR_line_MHz": 5.65}, "Pd": {"Vzz_1e21_V_per_m2": 0.97, "asymmetry": 0.38, "isotope": "105Pd", "quadrupole_coupling_size_MHz": 15.4, "highest_NQR_line_MHz": 4.5}, "Pt": {"Vzz_1e21_V_per_m2": -1.76, "asymmetry": 0.62, "Vzz_axis": "along c (towards a neighbouring Sn)"}, "Sn1": {"Vzz_1e21_V_per_m2": -14.6, "asymmetry": 0.06}, "Sn2": {"Vzz_1e21_V_per_m2": 12.1, "asymmetry": 0.01}, "Sn3": {"Vzz_1e21_V_per_m2": 10.9, "asymmetry": 0.08}, "Sn4": {"Vzz_1e21_V_per_m2": -14.7, "asymmetry": 0.25}}}, "ground_state": {"method": "r²SCAN", "program": "our DFT code", "energy_above_hull_meV_per_atom": 8, "magnetic_order": "none"}, "notes_on_the_results": {"notes": ["At Pt, a coarser mesh of k-points changes the gradient by 10%.", "By Löwdin's projections in our DFT code, Pt's d orbitals hold 9.06 electrons, and dxy + dx²−y² − (dxz + dyz)/2 − dz² is −0.04, with z along the axis of Vzz. These counts move charge from anions to cations, so they compare only between sites with like neighbours, and to about 0.03 electron. A positive imbalance makes Vzz more positive, but uneven p orbitals, which aren't counted, often outweigh it.", "The gradient at Pd and Pt is what is left of large parts that cancel. In our repeats of gradients over 0.3 × 10²¹ V/m² that passed our other checks, our DFT code's and VASP's sizes differed by over a quarter at 3 of 36 sites of Pd.", "At La1, La2, Pd, Sn1, Sn2, Sn3 and Sn4, a coarser mesh of k-points may change the gradient by up to a quarter, or by 0.04 × 10²¹ V/m² where it is small."]}, "run_times": {"this_property": ["Our DFT code, r²SCAN single point with electric field gradients (8 atoms, 1,944 k-points): 87 s on 16 vCPUs (Intel Xeon).", "Our DFT code, r²SCAN single point with electric field gradients on a coarser k-mesh as a check (8 atoms, 1,080 k-points): 90 s on 4 vCPUs (Intel Xeon).", "Our DFT code, r²SCAN single point (8 atoms, 540 k-points): 1.9 min on 4 vCPUs (Intel Xeon).", "Together these used 37 vCPU-minutes."]}}